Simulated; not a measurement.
{"formula": "La2Ni3Sn5", "space_group": "Ibam", "property": "plasma frequency and Fermi velocity", "method": {"name": "r²SCAN", "program": "The DFT code and BoltzTraP2 26.3.1", "known_error": "In our tests on 28 metals, its plasma frequencies missed the measured ones by 13% in the median and were mostly too high, most of all in the magnets Fe and FeSn, at 1.7 and 2.6 times the measured."}, "notes": ["BoltzTraP2 interpolated the bands from 1619 irreducible k-points. The sums over the Fermi surface are at 300 K, without spin–orbit coupling. The plasma frequency is Drude's, unscreened. All electrons are taken to have one mean free path λ, which isn't calculated. Correlations that make electrons heavier are left out."], "structure": {"cell": {"a": 10.528, "b": 12.787, "c": 6.447}, "sites": [["La", "8j", 0.2404, 0.3624, 0], ["Ni", "4a", 0, 0, 0.25], ["Ni", "8j", 0.1105, 0.6319, 0], ["Sn", "4b", 0.5, 0, 0.25], ["Sn", "8g", 0, 0.2424, 0.25], ["Sn", "8j", 0.1556, 0.0948, 0]], "relaxed_in": "r²SCAN", "starting_structure": "a calculated one from the Alexandria database"}, "values": {"plasma_frequency_eV": 2.88, "rms_fermi_velocity_1e5_m_per_s": 4.49, "resistivity_times_mean_free_path_1e-16_ohm_m2": 28.7, "lowest_plasma_frequency_eV": 2.29, "highest_plasma_frequency_eV": 3.35, "resistivity_times_mean_free_path_along_best_axis_1e-16_ohm_m2": 21.6, "resistivity_times_mean_free_path_along_worst_axis_1e-16_ohm_m2": 41.3}, "ground_state": {"method": "r²SCAN", "program": "dft", "energy_above_hull_meV_per_atom": 34, "magnetic_order": "none"}, "notes_on_the_results": {"notes": ["The plasma frequency is 3.35 eV along b, 2.89 along c and 2.29 along a, with a root mean square of 2.88. On their own k-mesh, these sums have 0.34 states per eV and atom at the Fermi level.", "The resistivity times λ is 21.6 × 10⁻¹⁶ Ω m² along b, 29.3 along c and 41.3 along a, with a harmonic mean of 28.7."]}, "run_times": {"this_property": ["r²SCAN single point with band energies, 10 runs (20 atoms, 96 k-points): from 14 s (bands at 38 k-points) to 5.1 min (bands at 320 k-points) on 16 vCPUs, summing to 26 min.", "BoltzTraP2, band interpolation and Boltzmann transport, 5 runs (20 atoms): from 2 s (6 bands, 38 irreducible k-points) to 15 s (7 bands, 1,619 irreducible k-points) on 4 vCPUs (AMD EPYC), summing to 27 s.", "Together these used 6.9 vCPU-hours."]}}